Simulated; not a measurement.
{"formula": "FeHfTaO6", "space_group": "P4_2nm", "property": "effective masses", "method": {"name": "r²SCAN+U without spin–orbit coupling or phonons, as the bare bands' conductivity masses, averaged over each edge's carriers at 300 K", "program": "The DFT code and BoltzTraP2 26.3.1"}, "notes": ["A carrier's mass is the harmonic mean over directions.", "The distance to the next band is the least at one k-point, among the states within 0.1 eV of the edge.", "The masses are averaged over magnetic domains.", "The moments are held in their order, which a real crystal may have lost at 300 K. Another order, even of nearly the same energy, can halve or double a heavy mass.", "These masses can depend strongly on the U, and with the same U two codes differed by a quarter in one of our tests. Real carriers in such a crystal may hop as small polarons, which are left out.", "The remaining notes are on the crystal's structure and ground state.", "In our tests on oxides, the gap in r²SCAN with a U missed measured ones by 0.5 eV on average, and was about as often too wide as too narrow.", "r²SCAN+U can choose the wrong magnetic order, or give one to a crystal that really has none."], "caution": "Some of these results are doubtful; see the notes after them.", "values": {"electron_mass_mₑ": 13, "electron_masses_by_direction_mₑ": {"in the ab plane": 20, "along c": 7.6}, "electron_density_of_states_mass_mₑ": 10, "effective_density_of_conduction_states_at_300_K_per_cm3": 8e+20, "distance_to_the_next_conduction_band_of_its_spin_eV": 0.0, "hole_mass_mₑ": 2.1, "hole_masses_by_direction_mₑ": {"in the ab plane": 2.0, "along c": 2.5}, "hole_density_of_states_mass_mₑ": 2.1, "effective_density_of_valence_states_at_300_K_per_cm3": 7.5e+19, "distance_to_the_next_valence_band_of_its_spin_eV": 0.17}, "structure": {"cell": {"a": 4.739, "c": 9.316}, "sites": [["Fe", "2a", 0, 0, 0], ["Hf", "2a", 0, 0, 0.3317], ["Ta", "2a", 0, 0, 0.6661], ["O", "4c", 0.1908, 0.1908, 0.8303], ["O", "4c", 0.1962, 0.1962, 0.5076], ["O", "4c", 0.2021, 0.2021, 0.1643]], "relaxed_in": "r²SCAN+U (U = 2.5 eV on Fe)", "starting_structure": "a calculated one from the Alexandria database"}, "ground_state": {"method": "r²SCAN+U", "program": "dft", "energy_above_hull_meV_per_atom": 32, "magnetic_order": "antiferromagnetic"}, "notes_on_the_results": {"notes": ["The magnetic cell is twice as large as the crystal's primitive cell. That folds the bands, so the next band can be the same one, brought from another wavevector."], "on_the_method": {"known_error": "We have no test on magnets or on bands as narrow as its electrons', whose masses depend strongly on the functional and the U, and whose real carriers often hop as small polarons."}}, "run_times": {"this_property": ["r²SCAN+U single point with band energies, 8 runs (36 atoms, 96 k-points, spin-polarised): from 1.7 min (bands at 47 k-points) to 5.0 min (bands at 231 k-points) on 16 vCPUs (AMD EPYC), summing to 27 min.", "BoltzTraP2, band interpolation and Boltzmann transport (36 atoms, 24 bands, 429 irreducible k-points): 34 s on 4 vCPUs (AMD EPYC).", "Together these used 7.3 vCPU-hours."]}}